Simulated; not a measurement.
{"formula": "CaC2O4", "space_group": "Pmna", "property": "point defect", "of": {"defect": "interstitial H"}, "method": {"name": "r²SCAN supercell at one k-point, searched from several starting structures in PBEsol, corrected for its size, and set against HSE06's band edges", "program": "VASP 6.6.1, with our DFT code for the band edges and the permittivity, and pydefect 0.10.1 for the correction"}, "notes": ["Charges from +1 to −1 were calculated, in a supercell of 56 atoms whose images lie 9.6 Å apart. There, at one mean-value k-point, away from Γ, VASP relaxed twelve defect structures with PBEsol, and then, with r²SCAN, the best at each charge that the defect held. A relaxation stops, often at its first step in the second functional, once it is predicted to gain under 4 meV more in the first or 8 meV in the second, and that gain is counted. One that runs out of steps may have up to 50 meV left. The size correction (after Kumagai and Oba) uses a static permittivity of 4.1 to 4.5 by axis.", "The remaining notes are on the crystal's structure and ground state.", "The gap in r²SCAN is typically 20 to 30% too narrow, by our tests."], "caution": "Some of these results are doubtful; see the notes after them.", "values": {"host_band_gap_eV": 4.93, "stable_charges": [1, 0, -1], "transition_levels": [{"charges": "+1/0", "above_valence_band_eV": 3.14, "below_conduction_band_eV": 1.79}, {"charges": "0/-1", "above_valence_band_eV": 3.3, "below_conduction_band_eV": 1.63}], "formation_energy_with_fermi_level_at_valence_band_top_eV": {"+1": -1.27, "0": 1.86, "-1": 5.17}, "formation_energy_with_fermi_level_in_mid_gap_eV": 1.19, "growth_for_these_energies": {"favours_the_defect": "most", "chemical_potentials_from_elements_at_0_K_eV": {"H": -0.71}, "in_equilibrium_with": ["H₂ gas at 1000 K and 1 bar"]}, "unpaired_electrons": {"+1": 0, "0": 1, "-1": 0}, "capture_of_a_carrier": {"charge_before": 0, "captures": "hole", "zero_phonon_line_eV": 3.14, "relaxation_energy_eV": 1.2, "mean_phonon_energy_meV": 148, "huang_rhys_factor": 8.1, "classical_barrier_to_nonradiative_capture_eV": 0.78, "emission_peak_if_radiative_eV": 1.93, "emission_width_at_300_K_eV": 1.0}}, "structure": {"cell": {"a": 7.375, "b": 6.198, "c": 9.56}, "sites": [["Ca", "4h", 0, 0.0911, 0.1797], ["C", "4e", 0.3943, 0, 0], ["C", "4h", 0, 0.4335, 0.9307], ["O", "4h", 0, 0.2311, 0.9459], ["O", "4h", 0, 0.4667, 0.182], ["O", "8i", 0.1815, 0.0502, 0.3872]], "relaxed_in": "r²SCAN", "starting_structure": "a calculated one from the Materials Project"}, "ground_state": {"method": "r²SCAN", "program": "our DFT code", "energy_above_hull_meV_per_atom": 70, "magnetic_order": "none"}, "notes_on_the_results": {"notes": ["Aligned by the mean electrostatic potential, HSE06's valence-band top lies 0.84 eV below r²SCAN's, and its conduction-band bottom 0.51 eV above r²SCAN's, whose gap is 3.57 eV with the supercell's settings. Unless it is said below, a deep level stays put while those edges move, so its depth changes by that edge's shift.", "At a charge of +1, it has 1 O at 0.98 Å. At a charge of 0, with one unpaired electron and 57% of the atoms' spin on one C and one O, it has 1 O at 0.97 Å. At a charge of −1, it has 1 C at 1.12 Å.", "At a charge of 0 the defect can capture a hole from the valence-band top, which frees 3.14 eV. The atoms then move, by 1.8 amu^½ Å in mass-weighted distance, and give 1.20 eV to phonons, so the emission peaks at 1.93 eV. Of that relaxation, 0.43 eV is the correction for the cell's size, mostly for the ions' polarisation beyond it. The motion and its forces are only those within the cell. By the forces that set off that motion, the phonons' mean energy is 148 meV, and so the Huang–Rhys factor is 8.1. That makes the band 0.99 eV wide at half its height in the cold, and 1.00 eV at 300 K. The two states' parabolas cross 0.78 eV up, which is the classical barrier to capture without light. Any error in HSE06's gap passes into these energies. Stiff modes rule the phonons' mean energy, so the Huang–Rhys factor is a lower bound. The hole is taken from its band's edge, though by this method it first traps itself in this crystal, by 1.29 eV, which would lower the zero-phonon line by as much. In our tests in GaN, this method's emission peaks were 0.15 to 0.9 eV too low.", "H₂ is taken as no richer than at 1000 K and 1 bar, and all else is at 0 K. Steam and hydrogen's other gaseous compounds are counted only as solids at 0 K, so in a crystal that hydrogen reduces easily the true formation energy is higher. With the Fermi level less than 1.27 eV above the valence-band top its energy is below zero, so it would form until it had pushed the Fermi level back.", "The charge 0 is stable by only 0.08 eV, which is within this method's error, so it may not be stable at all. Only its likeliest places were calculated, so a lower one may have been missed. Only the nearest neighbours are listed, so longer bonds may be left out. HSE06 often makes so wide a gap too narrow, by a few tenths of an eV or, in the widest, by over 2 eV, so levels may lie further from one edge or both than is given, and one just inside the true gap may be missed. The edges' error also passes into the formation energies of charged states, and of those with a shallow or localised carrier.", "The remaining notes are on the crystal's structure and ground state.", "The crystal's relaxation began in space group P2/m with 28 atoms in the primitive cell, and ended within 0.03 Å of the higher symmetry of space group Pmna.", "Learned potentials relaxed some other structures of this formula and put them higher, and DFT didn't calculate them, so one may still be lower."], "on_the_method": {"known_error": "This sort of defect wasn't checked systematically, but donors' levels deeper than 0.1 eV were 0.4 eV from measured ones on average, and anion vacancies' 0.6 eV; formation energies were 0.5 eV off for Schottky and Frenkel pairs, nearly all in halides, and a like calculation of neutral oxygen vacancies was 0.8 eV off."}}, "run_times": {"this_property": ["Our DFT code, r²SCAN single point (28 atoms, 24 k-points): 14 s on 4 vCPUs (AMD EPYC).", "Our DFT code, r²SCAN single point (28 atoms, 90 k-points): 12 s on 16 vCPUs (AMD EPYC).", "Our DFT code, HSE06 single point with band energies (28 atoms, 12 k-points, bands at 1 k-point): 77 s on 16 vCPUs (AMD EPYC).", "Our DFT code, r²SCAN single point with band energies (28 atoms, 54 k-points, bands at 4 k-points): 9 s on 16 vCPUs (AMD EPYC).", "Our DFT code, r²SCAN DFPT Γ-point phonons, permittivity and Born charges with their ground state (28 atoms, 24 k-points): 17 min on 16 vCPUs (AMD EPYC).", "pydefect, finite-size charge corrections, 14 runs: 2 to 3 s each on 4 vCPUs (AMD EPYC), summing to 35 s.", "Its runs, timed or not, include those on the perfect crystal, and any on an element, but not those behind its hull of competing phases."]}}